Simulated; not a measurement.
{"formula": "CsCu2Sc3Te6", "space_group": "C2/m", "property": "band gap under pressure", "method": {"name": "r²SCAN+rVV10, from cells of slightly less and more volume with the shape and atoms relaxed, at 0 K", "program": "dft", "known_error": "In our tests of r²SCAN on nine mostly stiff crystals without moments, the gap's dE/d ln V was on average 1.0 eV from the measured one and its dE/dP 7 meV per GPa, though a soft crystal's error per GPa can be many times that."}, "notes": ["The remaining notes are on the crystal's structure and ground state.", "r²SCAN+rVV10 puts Cu's and Ag's filled d levels too high, so such a compound's gap is typically 0.6 to 1.1 eV too narrow, and can close.", "With spin–orbit coupling a gap in r²SCAN+rVV10 is usually too narrow, so it needn't be nearer the real one than the gap without."], "caution": "Some of these results are doubtful; see the notes after them.", "structure": {"cell": {"a": 17.808, "b": 4.14, "c": 10.281, "beta": 113.4}, "sites": [["Cs", "2a", 0, 0, 0], ["Cu", "4i", 0.2744, 0, 0.0835], ["Sc", "2c", 0, 0, 0.5], ["Sc", "4i", 0.2883, 0, 0.3651], ["Te", "4i", 0.1401, 0, 0.4225], ["Te", "4i", 0.2981, 0, 0.8517], ["Te", "4i", 0.4267, 0, 0.2848]], "relaxed_in": "r²SCAN+rVV10", "starting_structure": "a calculated one from the Materials Project"}, "values": {"gap_slope_with_pressure_meV_per_GPa": -96.5, "gap_slope_with_log_volume_eV": 3.72, "least_direct_gap_slope_with_log_volume_eV": 2.45, "hydrostatic_bulk_modulus_GPa": 38.6}, "ground_state": {"method": "r²SCAN+rVV10", "program": "dft", "energy_above_hull_meV_per_atom": 0, "band_gap_eV": 0.19, "band_gap_with_spin_orbit_eV": 0.07, "magnetic_order": "none"}, "notes_on_the_results": {"notes": ["With 1% less and more volume (steps of 0.01 in ln V), and the shape and atoms relaxed, the pressure changes by +0.39 and −0.38 GPa, which is a bulk modulus of 38.6 GPa. Each 1% of volume changes a by 0.34%, b by 0.32% and c by 0.36%, and the angles too.", "The r²SCAN+rVV10 gap changes by −37 meV when squeezed and by +37 meV when stretched, so dE/d ln V is 3.72 eV and dE/dP is −96.5 meV per GPa.", "The least direct gap changes by −25 meV when squeezed and by +24 meV when stretched, so its dE/d ln V is 2.45 eV and its dE/dP is −63.6 meV per GPa.", "Spin–orbit coupling more than halves the gap in r²SCAN+rVV10, so these values, which leave it out, may be far off."]}, "run_times": {"this_property": ["r²SCAN+rVV10 relaxation in a fixed cell, 7 runs (12 atoms, 108 k-points): from 12 s (1 step) to 27 s (5 steps) on 16 vCPUs (AMD EPYC), summing to 2.4 min.", "r²SCAN+rVV10 single point with band energies, 3 runs (12 atoms, 81 k-points, bands at 132 k-points): 14 to 16 s each on 16 vCPUs (AMD EPYC), summing to 45 s.", "Together these used 50 vCPU-minutes."]}}